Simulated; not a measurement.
{"formula": "InGaAs2", "space_group": "P-4m2", "property": "second-order optical susceptibility", "method": {"name": "r²SCAN perturbation theory to third order, for the electrons at low frequency with the ions held, on the structure from r²SCAN+rVV10", "program": "The DFT code, with our own scripts for the figures over directions", "known_error": "The error of these figures isn't known, since our tests against measurement counted no such run."}, "notes": ["The response has local fields but no excitons, and keeps r²SCAN's own gap, which is about 0.4 eV on its k-mesh, though a mesh can miss the band edges.", "A direction in square brackets is a lattice vector's."], "caution": "Some of these results are doubtful; see the notes after them.", "structure": {"cell": {"a": 4.136, "c": 5.898}, "sites": [["In", "1a", 0, 0, 0], ["Ga", "1c", 0.5, 0.5, 0.5], ["As", "2g", 0, 0.5, 0.2702]], "relaxed_in": "r²SCAN+rVV10", "starting_structure": "a calculated one from the Materials Project"}, "values": {"powder_d_pm_per_V": null, "largest_d_with_pump_and_harmonic_polarised_alike_pm_per_V": null}, "ground_state": {"method": "r²SCAN+rVV10", "program": "dft", "energy_above_hull_meV_per_atom": 23, "magnetic_order": "none"}, "notes_on_the_results": {"notes": ["This run failed a check, so its figures are only in these notes, as calculated, and aren't given as values. In r²SCAN+rVV10 the least direct gap is only 0.35 eV, under our limit of 0.7 eV, below which a response of third order depends strongly on the gap, and may not be converged.", "d = χ⁽²⁾/2 in pm/V, with x, y and z along a, b and c: d₃₁ = −184, and symmetry gives the rest.", "Kurtz and Perry's root mean square over orientations, as for a powder, is 155 pm/V. With the pump and its harmonic polarised alike, d reaches 212 pm/V, along [201].", "The electrons' refractive index at low frequency is 3.565 for light polarised across c and 3.525 along it. Miller's ratio, the powder's d over the cube of the mean susceptibility of 11.6, is 0.099 pm/V. The run bounds its own numerical error at 0.26 pm/V in an entry of d.", "The remaining notes are on the crystal's structure and ground state.", "Another structure of this formula, one from Alexandria in space group I-42d, lies 15 meV per atom below the crystal.", "In r²SCAN+rVV10, a gap as narrow as this crystal's is often half the real one, or less."]}, "run_times": {"this_property": ["r²SCAN DFPT Raman tensors and χ⁽²⁾ with their ground state (4 atoms, 144 k-points, 1,352-point k-mesh for the density and further k-points of its own for the field's response): 3.8 min on 16 vCPUs (AMD EPYC)."]}}